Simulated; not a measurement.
{"formula": "CaLaCu2Si2", "space_group": "P-3m1", "property": "orbital make-up of the electronic states", "method": {"name": "r²SCAN, with Löwdin's projections of the states", "program": "our DFT code", "known_error": "In our tests on 61 crystals, our DFT code and VASP agreed within 0.05 eV on a centre and 1 point on a share nine times in ten, but another choice of orbitals often changes a share by 10 to 60% of itself, and typically moves a centre by 0.1 eV, or by 0.3 for an early metal's d and 0.7 for a metal's p."}, "notes": ["Our DFT code projects the states on free atoms' orbitals, made orthogonal by Löwdin's method, and our own script averages over energy, so counts and shares are approximate.", "A shell's centre is the mean energy of the middle 80% of its filled states, over all its element's atoms, and its marks are the means around their 10% and 90% points. Its count includes its share of the bonds, so a formally empty shell has one too.", "Energies are from the Fermi level, and states are counted down to −12 eV, or −17 for La 5d and Si 3p. A shell may have gaps between its marks, so its centre is a mean and needn't be a level. Weight in a distant band can pull a mark far out, and the centre too.", "Densities of states are of both spins, and are converged to about 5%, except beside narrow peaks and in dips. Those at the Fermi level are averaged over about 0.1 eV, so beside a steep edge they take in its tail.", "The rest of the states lies in shells that aren't named, such as most elements' outer s, or in no orbital, as between the atoms. Most metals' empty p shells aren't projected on, so their neighbours' counts and shares take in part of that weight.", "The empty d shell of Ca is projected on for the shares, and not for the counts.", "The d shells of Ca and La are wide enough to take in part of the neighbours' states, so their weight in the filled states and at the Fermi level can be too high.", "The f shell of La is empty in the free atom, so its count is mixed in from other states, and its weight in the filled states and at the Fermi level depends much on the projection."], "structure": {"cell": {"a": 4.123, "c": 8.452}, "sites": [["Ca", "1a", 0, 0, 0], ["La", "1b", 0, 0, 0.5], ["Cu", "2d", "1/3", "2/3", 0.2413], ["Si", "2d", "1/3", "2/3", 0.7514]], "relaxed_in": "r²SCAN", "starting_structure": "a calculated one from the Alexandria database"}, "values": {"filled_shells": {"La 5d": {"electrons_per_atom": 2.1, "centre_eV": -2.34, "lower_mark_eV": -7.0, "upper_mark_eV": -0.4}, "La 4f": {"electrons_per_atom": 0.2, "centre_eV": -1.42, "lower_mark_eV": -4.4, "upper_mark_eV": -0.2}, "Cu 3d": {"electrons_per_atom": 9.7, "centre_eV": -3.16, "lower_mark_eV": -3.8, "upper_mark_eV": -2.4}, "Si 3p": {"electrons_per_atom": 3.6, "centre_eV": -1.98, "lower_mark_eV": -4.3, "upper_mark_eV": -0.3}}, "states_at_the_fermi_level_per_eV_per_atom": 0.34, "mean_states_per_eV_per_atom_in_ranges_from_the_fermi_level": {"−1.5 to 0 eV": 0.7, "−0.3 to 0 eV": 0.56, "0 to 0.3 eV": 0.3, "0 to 1.5 eV": 0.4}, "shares_at_the_fermi_level_percent": {"Si 3p": 52, "La 5d": 15, "Cu 3d": 12, "Ca 3d": 9, "La 4f": 3, "the rest": 9}, "states_at_the_fermi_level_per_eV_per_atom_of_its_element": {"Ca 3d": 0.18, "La 5d": 0.31, "La 4f": 0.062, "Cu 3d": 0.12, "Si 3p": 0.53}}, "ground_state": {"method": "r²SCAN", "program": "our DFT code", "energy_above_hull_meV_per_atom": 6, "magnetic_order": "none"}, "notes_on_the_results": {"notes": ["Within 1.5 eV of the Fermi level the density of states, per eV and atom and averaged over about 0.1 eV, is highest (0.91) at −0.40 eV. It stays above half of that from −1.68 to −0.08 eV, which reaches beyond those 1.5 eV. Within 1.5 eV of the Fermi level it is lowest (0.29) at +0.10 eV."]}, "run_times": {"this_property": ["Our DFT code, r²SCAN single point with density of states, 2 runs (6 atoms, 500 k-points, 2,592-point k-mesh for the density of states): 13 to 14 s each on 16 vCPUs (AMD EPYC).", "Of these, the runs added for the analysis of the shells (methods run: r²SCAN) used 3.7 vCPU-minutes.", "Of these, the runs added for the analysis of the Fermi level (methods run: r²SCAN) used 3.5 vCPU-minutes.", "A calculation may also rest on runs that weren't added for it."]}}